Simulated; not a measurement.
{"formula": "Ca2GdRuO6", "space_group": "Pc", "property": "relaxed structure and formation energy", "method": {"name": "r²SCAN", "program": "dft", "known_error": "On oxides and halides in our tests, it missed measured formation enthalpies by 0.07 eV per atom and volumes by 1% on average. Its competing phases and elements may have used any of our builds. Put on one zero, their energies agreed within 0.13 meV per atom in nine of ten, but about one magnetic run in fifty ended in another state."}, "notes": ["A learned potential took the relaxation's first steps, and DFT finished it. No distortion of lower symmetry was looked for, except any that an order of spins or orbitals brings, so the crystal may be unstable against one.", "The hull is built from a list of measured and predicted phases of these elements, in the same method. Most of those were relaxed by a learned potential and then loosely by DFT, which in a few left the potential's cell as it was.", "In our tests the cohesive energies of 22 transition metals missed by 0.4 eV per atom on average, and a compound carries its elements' errors in proportion.", "A label such as Ca1 counts that element's sites, in the structure's order.", "Our list of phases has no other structure of this formula, so none was compared.", "The calculation leaves out spin–orbit coupling, which is strong on Ru, and can change or remove the moments, and with them the order and any gap.", "r²SCAN can choose the wrong magnetic order, or give one to a crystal that really has none."], "caution": "Some of these results are doubtful; see the notes after them.", "structure": {"cell": {"a": 5.499, "b": 5.825, "c": 9.692, "beta": 124.65}, "sites": [["Ca", "2a", 0, 0.1897, 0], ["Ca", "2a", 0.2644, 0.2433, 0.7463], ["Gd", "2a", 0.5293, 0.3159, 0.491], ["Ru", "2a", 0.7631, 0.2492, 0.2456], ["O", "2a", 0.1201, 0.1943, 0.4735], ["O", "2a", 0.4191, 0.3079, 0.0183], ["O", "2a", 0.5279, 0.0779, 0.3029], ["O", "2a", 0.6606, 0.4743, 0.819], ["O", "2a", 0.8517, 0.0364, 0.6727], ["O", "2a", 0.9957, 0.4322, 0.1932]], "relaxed_in": "r²SCAN", "before_relaxation": {"source": "a guess, made by putting other elements into another crystal's structure, and relaxing or resizing it with learned potentials", "space_group": "Pc", "cell": {"a": 5.519, "b": 5.819, "c": 9.706, "beta": 124.58}, "sites": [["Ca", "2a", 0, 0.19, 0], ["Ca", "2a", 0.2661, 0.2431, 0.7468], ["Gd", "2a", 0.5327, 0.3156, 0.4924], ["Ru", "2a", 0.7652, 0.2494, 0.2467], ["O", "2a", 0.1234, 0.1951, 0.4739], ["O", "2a", 0.4211, 0.3079, 0.0201], ["O", "2a", 0.5344, 0.0761, 0.3056], ["O", "2a", 0.6616, 0.4754, 0.8207], ["O", "2a", 0.8534, 0.0356, 0.6729], ["O", "2a", 0.9947, 0.4339, 0.1934]]}}, "values": {"formation_energy_eV_per_atom": -2.701, "energy_above_hull_meV_per_atom": 0, "cohesive_energy_eV_per_atom": 5.85, "band_gap_eV": 1.43, "gap_is_direct": false, "least_direct_gap_eV": 1.57, "density_g_per_cm3": 5.65, "volume_Å3_per_atom": 12.77, "magnetic_order": "antiferromagnetic", "kind_of_order_is_decided_in_this_method": true, "net_moment_μB_per_formula_unit": 0.0, "dimensions_of_bonding": 3, "is_polar": true, "nearest_neighbours_Å": {"Ru–O": 1.94, "Ca–O": 2.24, "Gd–O": 2.27}, "neighbours": {"Ca1": "8 O at 2.31 to 2.93 Å [1 more O at 3.37 Å]", "Ca2": "6 O at 2.24 to 2.31 Å [CaO₆ octahedron, angles 83 to 96°]", "Gd": "8 O at 2.27 to 2.98 Å [1 more O at 3.42 Å]", "Ru": "6 O at 1.94 to 1.98 Å [RuO₆ octahedron]", "O1 and O2": "1 Ru at 1.95 to 1.98 Å, 1 Gd at 2.27 to 2.33 Å and 2 Ca at 2.29 to 2.39 Å", "O3": "1 Ru at 1.95 Å, 3 Ca (1 at 2.24, 1 at 2.68 and 1 at 2.79 Å) and 1 Gd at 2.29 Å", "O4": "1 Ru at 1.97 Å, 2 Ca at 2.30 and 2.36 Å and 2 Gd at 2.48 and 2.98 Å", "O5": "1 Ru at 1.97 Å, 3 Ca (1 at 2.30, 1 at 2.60 and 1 at 2.93 Å) and 1 Gd at 2.31 Å", "O6": "1 Ru at 1.94 Å, 2 Ca at 2.27 and 2.36 Å and 2 Gd at 2.62 and 2.79 Å"}, "shortest_distances_of_other_pairs_Å": {"Ca–Ca": 3.2, "Ca–Gd": 3.23, "Gd–Ru": 3.25, "Ca–Ru": 3.26}, "lowest_mixture_of_other_formulas": [{"formula": "Ca4Ru2O9", "space_group": "P2_1/c", "share_of_atoms": 0.75, "formation_energy_eV_per_atom": -2.36, "structure_is_by_analogy": true}, {"formula": "Gd2O3", "space_group": "Ia-3", "share_of_atoms": 0.25, "formation_energy_eV_per_atom": -3.722, "structure_is_from": "the Materials Project"}], "energy_above_that_mixture_meV_per_atom": 0}, "notes_on_the_results": {"notes": ["Through its 8 O, Ca1 shares faces with 1 Ca and 1 Ru, edges with 2 Ca, 4 Gd and 2 Ru, and corners with 5 Ca, 2 Gd and 1 Ru. Through its 6 O, Ca2 shares faces with 1 Ca and 1 Gd, edges with 2 Ca and 2 Gd, and corners with 1 Ca (Ca–O–Ca 112°), 1 Gd and 6 Ru. Through its 8 O, Gd shares faces with 1 Ca and 1 Ru, edges with 6 Ca and 2 Ru, and corners with 3 Ca, 4 Gd and 1 Ru. Through its 6 O, Ru shares faces with 1 Ca and 1 Gd, edges with 2 Ca and 2 Gd, and corners with 7 Ca and 1 Gd.", "The formation energy is relative to fcc Ca, ferromagnetic hcp Gd, hcp Ru and O₂ molecules.", "The relaxed crystal is itself among the listed phases, one built by analogy with a form of Ca₂NdRuO₆.", "The band gap is indirect, from the zone-boundary point k = (0.5, 0.5, −1) to the zone-boundary point k = (0, 0, 0.5). The least direct gap lies at the zone-boundary point k = (0.5, 0.5, −1). Here k is in the reciprocal axes of the conventional cell.", "Without a U, the gap in r²SCAN of a compound with moments on an open d shell can be several times too narrow."]}, "run_times": {"relaxation_and_ground_state": ["The learned potential PET-OMat, first guess at the structure, which DFT may not use (20 atoms): 8 s on 4 vCPUs (Intel Xeon).", "r²SCAN single point, 5 runs (20 atoms, spin-polarised): from 46 s (36 k-points, light settings) to 75 s (36 k-points) on 4 vCPUs (Intel Xeon), summing to 4.7 min.", "r²SCAN single point, 20 runs (spin-polarised): from 12 s (40 atoms, 20 k-points, light settings) to 73 s (20 atoms, 150 k-points) on 16 vCPUs, summing to 9.8 min.", "r²SCAN relaxation (20 atoms, 36 k-points, spin-polarised, 5 steps): 27 s on 16 vCPUs (Intel Xeon).", "r²SCAN single point with band energies, 3 runs (20 atoms, 150 k-points, spin-polarised): from 48 s (bands at 147 k-points) to 68 s (bands at 15 k-points) on 16 vCPUs, summing to 3.1 min.", "Together these used 3.9 vCPU-hours."]}}